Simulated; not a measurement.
{"formula": "EuSnF7", "space_group": "P2_1/c", "property": "Mössbauer parameters", "of": {"nucleus": "151Eu"}, "method": {"name": "r²SCAN", "program": "dft", "known_error": "In our tests its isomer shifts missed 26 measured ones by 1.3 mm/s on average, of a range of 14."}, "notes": ["The parameters are for atoms at rest. Velocities are for the γ ray of 21.54 keV. The coupling is eQVzz, for the ground level's tabulated quadrupole moment Q of +903 mb (Stone, IAEA, INDC(NDS)-0833, 2021).", "The isomer shift is against EuF₃, from the density at the nucleus by a straight line that is fitted to the measured shifts of 26 sites. It spreads the shifts of Eu(II) about half as widely again as they are measured. For Eu(III) it has held only in oxides and a fluoride. Beside Cl and Br, r²SCAN left that ion partly divalent, and its shift 4 mm/s too low. We haven't compared this nucleus's calculated couplings with measured ones.", "Spin–orbit coupling is left out, which can move the gradients at and beside Eu and Sn. In our tests it moved some heavy elements' by next to nothing, and Bi's in Bi₂Se₃ by over half.", "The gradients are those of the magnetic state, whose order, uneven filling of the orbitals or slight distortion can give a site a gradient or an asymmetry that the structure's symmetry forbids.", "The line was fitted to shifts from −13.6 to +0.8 mm/s, so one outside that range may be further off.", "The remaining notes are on the crystal's structure and ground state.", "r²SCAN puts Eu's filled 4f levels too high, which narrows the gap of a compound of divalent Eu or closes it, and its volume can be 5% too small. It also binds trivalent Eu too weakly, by about 0.6 eV for each Eu atom beyond its usual error, in our test against measurement.", "Beside the open 4f shell of trivalent Ce, Eu or Yb, the gap in r²SCAN usually opens at the 4f levels, and was 4 to 8 times too narrow in our tests on five oxides.", "With spin–orbit coupling a gap in r²SCAN is usually too narrow, so it needn't be nearer the real one than the gap without.", "r²SCAN can choose the wrong magnetic order, or give one to a crystal that really has none."], "caution": "The crystal's structure or ground state is in some doubt; see the notes after the results.", "values": {"sites": {"Eu": {"isomer_shift_mm_per_s": 1.8, "quadrupole_coupling_mm_per_s": null}}}, "structure": {"cell": {"a": 9.043, "b": 5.621, "c": 12.167, "beta": 118.07}, "sites": [["Eu", "4e", 0.1876, 0.2417, 0.2656], ["Sn", "4e", 0.2724, 0.7424, 0.0434], ["F", "4e", 0.0265, 0.737, 0.9472], ["F", "4e", 0.0366, 0.5931, 0.7353], ["F", "4e", 0.259, 0.5485, 0.1738], ["F", "4e", 0.269, 0.0239, 0.1384], ["F", "4e", 0.2825, 0.0523, 0.4582], ["F", "4e", 0.2876, 0.5527, 0.4179], ["F", "4e", 0.4819, 0.2302, 0.3606]], "relaxed_in": "r²SCAN", "starting_structure": "a calculated one from the Materials Project"}, "ground_state": {"method": "r²SCAN", "program": "dft", "energy_above_hull_meV_per_atom": 0, "magnetic_order": "ferromagnetic", "kind_of_order_is_decided_in_this_method": false}, "notes_on_the_results": {"notes": ["At Eu the calculation gives a quadrupole coupling eQVzz of −8.12 mm/s, from Vzz = −6.46 at 51° to its shortest bond (to F) and η = 0.60, with Vzz in 10²¹ V/m².", "No quadrupole coupling is given as a value, since the f shell isn't half full, and this calculation can't be relied on for which of its orbitals are filled.", "No hyperfine field is given, since in our tests at Eu and Gd its contact part was 3 to 8 times the whole measured field.", "The remaining notes are on the crystal's structure and ground state.", "Its Eu has a moment of about 6 μB, which marks it as trivalent, or nearly so. The real trivalent ion has no moment in its ground state, since its orbital moment, which is left out here, cancels its spin. r²SCAN also puts its one empty majority-spin 4f level at or just above the Fermi level, which closes any real gap or makes it far too narrow.", "The magnetic order is undecided, since the lowest states are too close to rank with confidence.", "The ground state's band edges weren't searched for again with spin–orbit coupling, so its gap with that may be too wide."]}, "run_times": {"this_property": ["r²SCAN single point with electric field gradients (36 atoms, 96 k-points, spin-polarised): 3.9 min on 16 vCPUs (AMD EPYC)."]}}